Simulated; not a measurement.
{"formula": "Ca3PbH2", "space_group": "Cmcm", "property": "band gap under pressure", "method": {"name": "r²SCAN, from cells of slightly less and more volume with the shape and atoms relaxed, at 0 K", "program": "dft", "known_error": "In our tests of r²SCAN on nine mostly stiff crystals without moments, the gap's dE/d ln V was on average 1.0 eV from the measured one and its dE/dP 7 meV per GPa, though a soft crystal's error per GPa can be many times that."}, "notes": ["The remaining notes are on the crystal's structure and ground state.", "The ground state's two gaps alone don't show whether spin–orbit coupling has inverted the bands.", "Without spin–orbit coupling, the gap in r²SCAN of a compound of Pb, Bi or Po can be far wider than the real one, as it is in PbTe and Bi₂Te₃.", "With spin–orbit coupling a gap in r²SCAN is usually too narrow, unless the bands are inverted, so it needn't be nearer the real one than the gap without."], "caution": "Some of these results are doubtful; see the notes after them.", "values": {"gap_slope_with_pressure_meV_per_GPa": -6.2, "gap_slope_with_log_volume_eV": 0.23, "least_direct_gap_slope_with_log_volume_eV": 0.23, "hydrostatic_bulk_modulus_GPa": 36.1}, "structure": {"cell": {"a": 8.887, "b": 11.415, "c": 5.265}, "sites": [["Ca", "4c", 0, 0.1084, 0.25], ["Ca", "8g", 0.2033, 0.3893, 0.25], ["Pb", "4c", 0, 0.6929, 0.25], ["H", "8e", 0.1515, 0, 0]], "relaxed_in": "r²SCAN", "starting_structure": "a measured one from the Crystallography Open Database"}, "ground_state": {"method": "r²SCAN", "program": "dft", "energy_above_hull_meV_per_atom": 0, "band_gap_eV": 0.37, "band_gap_with_spin_orbit_eV": 0.15, "magnetic_order": "none"}, "notes_on_the_results": {"notes": ["With 1% less and more volume (steps of 0.01 in ln V), and the shape and atoms relaxed, the pressure changes by +0.37 and −0.35 GPa, which is a bulk modulus of 36.1 GPa. Each 1% of volume changes a by 0.39%, b by 0.40% and c by 0.21%.", "The r²SCAN gap changes by −2 meV when squeezed and by +2 meV when stretched, so dE/d ln V is 0.23 eV and dE/dP is −6.2 meV per GPa.", "The gap stays direct, so the least direct gap has nearly the same slope.", "A slope of under 1 eV in the volume is within the method's error, so even its sign is unsure.", "Spin–orbit coupling more than halves the gap in r²SCAN, so these values, which leave it out, may be far off."]}, "run_times": {"this_property": ["r²SCAN relaxation in a fixed cell, 6 runs (12 atoms, 175 k-points): from 7 s (1 step) to 11 s (3 steps) on 16 vCPUs (AMD EPYC), summing to 52 s.", "r²SCAN single point with band energies, 3 runs (12 atoms, 90 k-points, bands at 31 k-points): 14 to 15 s each on 4 vCPUs (AMD EPYC), summing to 43 s.", "Together these used 17 vCPU-minutes."]}}